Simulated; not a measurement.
{"formula": "CaZnSi2O6", "space_group": "C2/c", "property": "point defect", "of": {"defect": "P on Si's site"}, "method": {"name": "HSE06 supercell at one k-point, with the atoms held where r²SCAN left them after a search in PBEsol, and corrected for its size", "program": "VASP 6.6.1, with our DFT code for the band gap and the permittivities, and pydefect 0.10.1 for the correction", "known_error": "Twenty donors' levels were 0.13 eV from measured ones on average, but the eight deeper than 0.1 eV were 0.3 off and the worst 1.2."}, "notes": ["Charges from +1 to −1 were calculated, in a supercell of 80 atoms whose images lie 9.8 Å apart. There, at one mean-value k-point, away from Γ, VASP relaxed twelve defect structures with PBEsol, and then, with r²SCAN, the best at each charge that the defect held. A relaxation stops, often at its first step in the second functional, once it is predicted to gain under 4 meV more in the first or 8 meV in the second, and that gain is counted. One that runs out of steps may have up to 50 meV left. The size correction (after Kumagai and Oba) uses a static permittivity of 8.1 to 10.8 by axis.", "Only the nearest neighbours are listed, so longer bonds may be left out.", "The remaining notes are on the crystal's structure and ground state.", "The gap in r²SCAN is typically 20 to 30% too narrow, by our tests."], "caution": "Some of these results are doubtful; see the notes after them.", "values": {"host_band_gap_eV": 6.17, "stable_charges": [1, -1], "transition_levels": [{"charges": "+1/-1", "above_valence_band_eV": 4.72, "below_conduction_band_eV": 1.45}]}, "structure": {"cell": {"a": 9.815, "b": 8.95, "c": 5.256, "beta": 105.93}, "sites": [["Ca", "4e", 0, 0.2009, 0.25], ["Zn", "4e", 0, 0.5943, 0.25], ["Si", "8f", 0.2136, 0.0927, 0.7699], ["O", "8f", 0.1164, 0.4111, 0.1439], ["O", "8f", 0.1396, 0.2492, 0.6775], ["O", "8f", 0.1499, 0.0186, 0.005]], "relaxed_in": "r²SCAN", "starting_structure": "a measured one from the Crystallography Open Database"}, "ground_state": {"method": "r²SCAN", "program": "our DFT code", "energy_above_hull_meV_per_atom": 10, "magnetic_order": "none"}, "notes_on_the_results": {"notes": ["VASP then ran HSE06 on four of the defect's structures and on the perfect cell, with the atoms held. Those are the states that were stable in r²SCAN or might become so, and the hybrid hasn't tested any other charge. The valence-band top is the perfect cell's highest level, moved by r²SCAN's step from its k-point to the true top, and the gap of 6.2 eV is HSE06's by our DFT code.", "As the Fermi level rises through the gap, the defect's charge goes from +1 to −1. (+1/−1) lies 4.72 eV above the valence-band top and 1.45 eV below the conduction-band bottom. It takes more than one electron at once (negative U), and there the charge 0 lies 1.13 eV higher.", "Counting from the valence-band top, the study from r²SCAN's energies, in the same gap, has (+1/−1) at 4.65 eV.", "At a charge of +1, it has 4 O at 1.50 to 1.60 Å, where Si had 4 O at 1.59 to 1.69 Å. At a charge of −1, it has 3 O at 1.53 to 1.67 Å, where Si had 4 O at 1.59 to 1.69 Å (of which 1 O is now 3.04 Å away), and lies 1.1 Å off the site.", "HSE06 often makes so wide a gap too narrow, by a few tenths of an eV or, in the widest, by over 2 eV, so levels may lie further from one edge or both than is given, and one just inside the true gap may be missed."]}, "run_times": {"this_property": ["Our DFT code, r²SCAN single point (20 atoms, 45 k-points): 12 s on 4 vCPUs (AMD EPYC).", "Our DFT code, HSE06 single point with band energies (20 atoms, 30 k-points, bands at 2 k-points): 49 s on 16 vCPUs (AMD EPYC).", "Our DFT code, r²SCAN single point with band energies (20 atoms, 90 k-points, bands at 4 k-points): 29 s on 4 vCPUs (AMD EPYC).", "Our DFT code, r²SCAN DFPT Γ-point phonons, permittivity and Born charges with their ground state (20 atoms, 45 k-points, further k-points of its own for the field's response): 28 s on 16 vCPUs (AMD EPYC).", "pydefect, finite-size charge corrections, 18 runs: 2 to 4 s each on 4 vCPUs (AMD EPYC), summing to 46 s.", "Its runs, timed or not, include those on the perfect crystal, and the semilocal search for the defect's structures."]}}